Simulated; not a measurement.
{"material": "amorphous SiO₂/largely crystalline HfO₂ with an oxide layer of 75% Nb and 25% Li", "family": "dipole layers between amorphous silica and largely crystalline hafnia", "design": {"dopant": "Li", "codopant": "Nb", "share": 75}, "added_cations_1e14_per_cm2": {"Li": 1.81, "Nb": 5.44}, "method": "Learned potentials made this structure. NEP89 quenched the two films, and PET-MAD relaxed them, and then, with every mass set to 25 u, melted the middle of the stack at 5000 K, held it at 3200 K for 4.5 ps, cooled it to 1400 K in 9 ps and then to 100 K, and relaxed it. r²SCAN at 500 eV (PAW, Γ point, dipole correction) then relaxed it for up to 12 steps, towards 0.12 eV/Å. Atoms tagged 0 stayed where the potentials put them, and those tagged 2 moved as one body. The undoped stacks' and crystalline oxides' values were calculated beforehand in the DFT code, with the same PAW files. A threshold shift is the vacuum step of a blank, which is the same stack with a layer of HfO₂, less this stack's.", "check_against_measurements": "This method missed its check: for six elements, differences between mean shifts were 0.32 V off, where 0.25 was allowed and predicting no change gives 0.44. That supports a large change's direction, and not its size. The other quantities are unchecked. No measured shift was compared for Li. No measured shift was compared for Nb.", "limits": "There is no silicon channel, gate metal or fixed charge, and the layer was put at the interface by hand. The potentials have no explicit long-range electrostatics. PET-MAD's energies favour large dipoles more than r²SCAN's do, so it probably exaggerates differences between layers. The slab's free faces can set its gap. The melt's height is fixed by an assumed volume for each oxide, which the added thickness mostly repeats.", "note": "This is one small glass. Its step scatters from glass to glass by 0.6 to 1.2 V, depending on the layer, so only the mean of many is a prediction. A state's shares are as the DFT code divides it among the atoms, and another division would give other shares.", "zero_of_the_shifts": "The blank only adds HfO₂ to HfO₂, which should shift nothing, yet its vacuum step lies 0.26 ± 0.05 V from that of the stack with no layer, for an unknown cause. So the zero of these shifts is unsure by about that much, and those from the blank were mostly more negative than the measured ones.", "threshold_shift_of_all_cells_V": {"mean": -0.38, "standard_error": 0.066, "cells": 128, "mean_from_the_stack_with_no_layer": -0.116}, "r2SCAN": {"vacuum_step_hafnia_less_silica_eV": -0.27, "slab_gap_eV": 3.04, "highest_filled_state_shares": {"O": 0.95, "Si": 0.0, "Hf": 0.05, "Nb": 0.0, "Li": 0.0}, "lowest_empty_state_shares": {"O": 0.34, "Si": 0.0, "Hf": 0.05, "Nb": 0.61, "Li": 0.0}, "threshold_shift_V": -1.254, "largest_force_left_eV_per_angstrom": 0.103, "dopants": {"Li": {"effective_coordination_number": 2.74, "oxygen_bond_angstrom": 1.976, "share_of_its_oxygens_on_Si": 0.14, "share_of_its_oxygens_on_Hf": 0.43}, "Nb": {"effective_coordination_number": 4.9, "oxygen_bond_angstrom": 1.93, "share_of_its_oxygens_on_Si": 0.08, "share_of_its_oxygens_on_Hf": 0.62}}, "Si_O_Si_bridges": 45, "oxygens_on_one_Si": 5, "O_O_bonds": 0}, "structure_from_the_learned_potentials": {"cell_angstrom": [10.5, 10.5, 29.0], "elements": "O Si Si O O O Si O O O O Si O Si Si O Si Si O O O Si Si O O O O O O O O O Si O O O Si Si O O O Si O O O O Si O Si O Si O O O O Si O O Si Si O O Si Si O O Si O Si O O O Hf O O Hf O O Hf O O O Hf Hf Hf O O Hf O O Hf O O Hf O O O Hf O O O O O O Hf Hf O O O O O O O O O O O Hf Hf O O O O O O Hf Hf O O Hf O O Hf Hf Hf O O O O Hf O Hf Hf Hf Nb O Li O O Nb O Nb O O O O O O O Nb O Nb Li O O O Nb O", "tags": "110111100111101011111011101101111001010000000011000001100111110010010000122122112221122122111222111111122111211212221221112122122211222221111221111111111111111111111111", "positions_angstrom": [[1.427, 2.534, 9.563], [1.734, 7.996, 9.202], [0.545, 3.571, 8.707], [0.248, 2.574, 12.008], [0.042, 4.685, 9.811], [8.104, 3.163, 11.935], [4.069, 2.874, 12.851], [4.433, 6.752, 5.12], [5.133, 9.379, 5.616], [7.75, 10.147, 10.155], [4.859, 5.52, 9.339], [10.077, 6.161, 10.264], [8.709, 0.73, 12.412], [8.955, 9.348, 6.757], [4.926, 10.285, 13.135], [5.259, 4.156, 5.176], [10.219, 7.939, 12.426], [7.876, 9.97, 11.803], [10.223, 7.713, 14.0], [5.203, 1.554, 10.221], [7.139, 5.554, 12.214], [8.358, 6.497, 8.01], [2.324, 9.622, 11.567], [5.412, 3.674, 12.336], [2.91, 3.003, 11.706], [4.256, 7.725, 7.558], [8.637, 6.424, 9.588], [10.129, 6.401, 11.854], [6.817, 6.023, 7.934], [4.915, 9.86, 14.732], [1.089, 8.754, 12.159], [6.377, 9.896, 12.448], [5.952, 1.171, 8.962], [9.848, 2.943, 7.733], [9.446, 10.3, 7.971], [3.697, 9.476, 12.417], [4.066, 5.213, 5.554], [1.624, 2.211, 11.164], [5.896, 3.523, 7.587], [5.955, 1.586, 5.661], [10.474, 4.151, 5.444], [6.244, 3.152, 6.041], [1.408, 8.662, 7.794], [2.59, 8.597, 5.553], [10.284, 9.016, 5.831], [8.441, 7.936, 7.331], [6.8, 4.079, 11.587], [9.466, 1.59, 10.091], [6.064, 0.06, 6.275], [7.864, 3.404, 5.854], [1.165, 8.214, 6.261], [2.559, 4.74, 5.107], [1.379, 4.453, 7.61], [7.454, 1.515, 8.472], [1.856, 0.64, 11.41], [1.242, 4.994, 6.058], [0.971, 6.608, 6.09], [2.526, 6.591, 9.146], [9.249, 2.063, 11.654], [8.632, 0.608, 9.131], [4.573, 1.35, 13.093], [6.834, 4.097, 9.956], [9.262, 3.897, 6.518], [3.867, 6.323, 8.347], [2.577, 9.028, 10.083], [5.434, 0.229, 7.774], [4.122, 8.143, 5.959], [0.32, 7.516, 9.761], [6.134, 4.733, 8.648], [9.126, 5.378, 7.16], [7.634, 10.082, 6.118], [3.843, 5.244, 7.153], [3.937, 2.175, 18.422], [5.659, 7.591, 22.077], [5.658, 10.314, 21.883], [2.057, 3.456, 15.771], [9.158, 7.591, 22.075], [7.41, 5.105, 23.838], [2.047, 4.935, 19.727], [3.78, 3.694, 19.948], [9.161, 10.314, 21.884], [0.408, 2.664, 23.888], [9.159, 3.812, 23.465], [9.258, 4.696, 19.753], [7.261, 2.377, 18.482], [3.908, 5.105, 23.838], [9.157, 2.34, 22.075], [3.358, 10.177, 16.041], [3.908, 7.913, 23.89], [7.408, 2.663, 23.893], [9.344, 10.05, 19.797], [0.447, 0.912, 20.273], [0.588, 2.022, 16.435], [9.16, 9.061, 23.467], [0.409, 7.913, 23.89], [0.41, 10.356, 23.84], [7.237, 3.764, 19.975], [0.528, 2.283, 18.578], [5.729, 0.911, 18.159], [7.542, 8.086, 14.282], [7.339, 6.271, 20.287], [10.306, 6.522, 16.318], [7.656, 8.929, 19.626], [0.408, 5.106, 23.838], [2.159, 3.811, 23.465], [7.231, 7.249, 18.526], [3.857, 6.253, 20.256], [5.542, 3.449, 18.141], [7.408, 10.354, 23.84], [4.028, 0.924, 20.139], [2.259, 5.509, 15.794], [9.16, 5.065, 21.881], [0.745, 3.531, 20.149], [2.16, 10.314, 21.883], [5.659, 5.065, 21.882], [5.659, 2.34, 22.078], [7.403, 0.924, 20.141], [5.659, 3.812, 23.465], [7.408, 6.476, 22.364], [9.7, 0.437, 17.965], [0.142, 4.054, 15.167], [0.354, 6.05, 20.226], [2.159, 2.339, 22.075], [2.113, 0.871, 18.355], [3.909, 2.664, 23.891], [3.908, 1.225, 22.366], [5.514, 4.759, 19.779], [7.409, 7.913, 23.892], [2.158, 5.065, 21.882], [2.159, 9.061, 23.466], [8.165, 3.1, 16.72], [5.538, 8.673, 18.244], [0.408, 6.475, 22.364], [5.66, 9.061, 23.467], [0.407, 1.225, 22.365], [2.158, 7.591, 22.074], [3.909, 10.355, 23.841], [3.875, 8.864, 20.157], [9.146, 10.054, 15.187], [2.081, 10.02, 19.802], [2.423, 6.481, 18.225], [7.408, 1.225, 22.366], [3.908, 6.476, 22.364], [5.782, 10.164, 19.735], [6.96, 6.351, 13.949], [7.852, 8.225, 16.848], [3.469, 6.373, 14.569], [2.751, 8.025, 15.36], [9.15, 2.694, 19.13], [1.68, 7.149, 16.551], [3.584, 1.624, 16.391], [9.218, 7.986, 15.591], [8.121, 5.692, 15.259], [0.015, 4.356, 17.894], [2.374, 3.506, 17.853], [0.301, 8.779, 16.658], [5.433, 6.237, 18.306], [5.281, 6.288, 14.452], [1.66, 0.005, 15.177], [0.04, 0.181, 16.199], [3.34, 3.424, 14.202], [9.338, 4.524, 16.401], [6.581, 9.177, 15.544], [8.42, 5.655, 18.068], [0.444, 8.917, 19.654], [2.883, 8.906, 17.728], [4.017, 7.593, 18.787], [8.847, 8.684, 11.961]]}, "structure_after_r2SCAN": {"cell_angstrom": [10.5, 10.5, 29.0], "elements": "O Si Si O O O Si O O O O Si O Si Si O Si Si O O O Si Si O O O O O O O O O Si O O O Si Si O O O Si O O O O Si O Si O Si O O O O Si O O Si Si O O Si Si O O Si O Si O O O Hf O O Hf O O Hf O O O Hf Hf Hf O O Hf O O Hf O O Hf O O O Hf O O O O O O Hf Hf O O O O O O O O O O O Hf Hf O O O O O O Hf Hf O O Hf O O Hf Hf Hf O O O O Hf O Hf Hf Hf Nb O Li O O Nb O Nb O O O O O O O Nb O Nb Li O O O Nb O", "tags": "110111100111101011111011101101111001010000000011000001100111110010010000122122112221122122111222111111122111211212221221112122122211222221111221111111111111111111111111", "positions_angstrom": [[1.477, 2.568, 9.57], [1.753, 7.992, 9.2], [0.545, 3.571, 8.707], [0.352, 2.507, 12.001], [0.028, 4.688, 9.793], [8.213, 3.111, 11.862], [4.24, 2.753, 12.814], [4.433, 6.752, 5.12], [5.133, 9.379, 5.616], [7.874, 10.045, 10.21], [4.86, 5.518, 9.336], [10.094, 6.171, 10.258], [8.807, 0.692, 12.433], [8.955, 9.348, 6.757], [5.074, 10.173, 13.17], [5.259, 4.156, 5.176], [10.378, 7.885, 12.469], [8.014, 9.892, 11.852], [10.496, 7.562, 14.024], [5.14, 1.574, 10.188], [7.286, 5.474, 12.276], [8.358, 6.497, 8.01], [2.457, 9.582, 11.563], [5.538, 3.592, 12.279], [3.02, 2.934, 11.732], [4.256, 7.725, 7.558], [8.651, 6.445, 9.588], [10.23, 6.368, 11.848], [6.817, 6.023, 7.934], [5.144, 9.752, 14.756], [1.22, 8.727, 12.165], [6.531, 9.773, 12.501], [5.923, 1.191, 8.956], [9.848, 2.943, 7.733], [9.446, 10.3, 7.971], [3.834, 9.413, 12.405], [4.066, 5.213, 5.554], [1.73, 2.174, 11.154], [5.896, 3.523, 7.587], [5.955, 1.586, 5.661], [10.474, 4.151, 5.444], [6.244, 3.152, 6.041], [1.408, 8.662, 7.794], [2.59, 8.597, 5.553], [10.284, 9.016, 5.831], [8.441, 7.936, 7.331], [6.916, 4.053, 11.568], [9.55, 1.524, 10.083], [6.064, 0.06, 6.275], [7.864, 3.404, 5.854], [1.165, 8.214, 6.261], [2.559, 4.74, 5.107], [1.379, 4.453, 7.61], [7.46, 1.471, 8.561], [1.981, 0.598, 11.364], [1.242, 4.994, 6.058], [0.971, 6.608, 6.09], [2.51, 6.569, 9.116], [9.356, 2.002, 11.646], [8.655, 0.55, 9.177], [4.766, 1.239, 13.042], [6.886, 4.12, 9.936], [9.262, 3.897, 6.518], [3.867, 6.323, 8.347], [2.66, 8.981, 10.07], [5.434, 0.229, 7.774], [4.122, 8.143, 5.959], [0.333, 7.533, 9.762], [6.134, 4.733, 8.648], [9.126, 5.378, 7.16], [7.634, 10.082, 6.118], [3.843, 5.244, 7.153], [4.462, 1.858, 18.532], [6.192, 7.195, 22.154], [6.191, 9.918, 21.961], [2.501, 3.129, 15.902], [9.691, 7.194, 22.153], [7.943, 4.708, 23.915], [2.572, 4.536, 19.817], [4.333, 3.316, 20.05], [9.694, 9.918, 21.961], [0.941, 2.268, 23.965], [9.691, 3.415, 23.542], [9.807, 4.32, 19.824], [7.786, 2.006, 18.535], [4.44, 4.709, 23.916], [9.69, 1.944, 22.153], [3.708, 9.989, 16.218], [4.441, 7.517, 23.968], [7.941, 2.267, 23.971], [9.859, 9.662, 19.889], [1.02, 0.524, 20.322], [1.024, 1.664, 16.55], [9.693, 8.664, 23.544], [0.942, 7.516, 23.967], [0.942, 9.959, 23.918], [7.79, 3.389, 20.025], [1.044, 1.882, 18.662], [6.22, 0.54, 18.213], [7.803, 7.818, 14.393], [7.819, 5.896, 20.356], [10.857, 6.157, 16.357], [8.184, 8.554, 19.728], [0.94, 4.709, 23.916], [2.692, 3.414, 23.542], [7.743, 6.899, 18.61], [4.419, 5.865, 20.345], [6.062, 3.087, 18.225], [7.941, 9.957, 23.918], [4.52, 0.547, 20.202], [2.767, 5.131, 16.037], [9.693, 4.668, 21.958], [1.209, 3.17, 20.229], [2.692, 9.917, 21.961], [6.192, 4.669, 21.959], [6.192, 1.944, 22.155], [7.92, 0.551, 20.205], [6.192, 3.415, 23.542], [7.941, 6.08, 22.442], [10.155, 0.046, 18.055], [0.611, 3.706, 15.228], [0.884, 5.673, 20.302], [2.692, 1.943, 22.153], [2.672, 0.374, 18.296], [4.442, 2.268, 23.968], [4.441, 0.828, 22.444], [6.074, 4.4, 19.859], [7.942, 7.516, 23.969], [2.691, 4.668, 21.959], [2.692, 8.664, 23.543], [8.624, 2.814, 16.788], [6.052, 8.309, 18.37], [0.941, 6.079, 22.441], [6.192, 8.665, 23.544], [0.94, 0.828, 22.442], [2.691, 7.195, 22.151], [4.441, 9.958, 23.919], [4.372, 8.477, 20.244], [9.476, 9.779, 15.302], [2.606, 9.613, 19.865], [2.937, 6.101, 18.372], [7.941, 0.829, 22.444], [4.441, 6.08, 22.441], [6.293, 9.798, 19.808], [7.314, 6.082, 14.109], [8.341, 7.945, 16.949], [3.884, 5.849, 14.69], [3.163, 7.634, 15.392], [9.676, 2.312, 19.167], [2.199, 6.845, 16.681], [4.01, 1.455, 16.436], [9.65, 7.547, 15.705], [8.707, 5.542, 15.318], [0.509, 3.992, 17.944], [2.82, 3.106, 18.052], [0.731, 8.431, 16.698], [5.963, 5.861, 18.368], [5.722, 5.858, 14.785], [2.071, -0.31, 15.262], [0.41, -0.17, 16.268], [3.614, 3.275, 14.215], [9.84, 4.211, 16.477], [7.12, 9.22, 15.46], [8.968, 5.351, 18.138], [0.957, 8.535, 19.718], [3.376, 8.456, 17.775], [4.539, 7.188, 18.884], [9.007, 8.643, 12.063]]}, "run_times": ["melt and quench of 2 cells with the learned potential PET-MAD, 64 runs (168 atoms): 2,368 to 6,025 s each on 4 vCPUs (AMD EPYC, Intel Xeon).", "r²SCAN relaxation, 128 runs (168 atoms): 86 to 1,017 s each on 16 vCPUs (AMD EPYC, Intel Xeon).", "HSE06 single point, 4 runs (168 atoms): 381 to 480 s each on 16 vCPUs (AMD EPYC)."]}